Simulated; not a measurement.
{"formula": "Mg2PdZn2", "space_group": "C2/c", "property": "Bader charges", "method": {"name": "r²SCAN, with Bader's analysis of the density", "program": "our DFT code", "known_error": "In our tests on over 100 crystals, our DFT code's and VASP's mean charges of an element differed by 0.01 e in the median, and by about 0.3 e at most, in perchlorates, where our DFT code's match a calculation with all the electrons."}, "notes": ["A Bader charge is not an oxidation state: in a salt it's usually smaller, and in an alloy it also counts how the atoms share the space.", "Our own script averages the atoms' charges, and gives any maximum of the density on a bond between two like atoms of a non-metal or metalloid to those atoms.", "Electrons between the atoms, as in an electride, count as an atom's unless the density has a maximum there."], "structure": {"cell": {"a": 9.208, "b": 5.307, "c": 7.187, "beta": 109.74}, "sites": [["Mg", "8f", 0.1707, 0.1196, 0.1392], ["Pd", "4e", 0, 0.7468, 0.25], ["Zn", "8f", 0.1116, 0.3564, 0.4683]], "relaxed_in": "r²SCAN", "starting_structure": "a calculated one from the Alexandria database"}, "values": {"mean_charges_e": {"Mg": 1.55, "Pd": -1.79, "Zn": -0.65}, "mean_basin_volumes_Å3": {"Mg": 6.3, "Pd": 28.4, "Zn": 20.8}}, "ground_state": {"method": "r²SCAN", "program": "our DFT code", "energy_above_hull_meV_per_atom": 89, "magnetic_order": "none"}, "run_times": {"this_property": ["Our DFT code, r²SCAN single point with Bader charges (10 atoms, 540 k-points): 17 s on 16 vCPUs (AMD EPYC)."]}}